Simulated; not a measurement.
{"material": "P6₃/mmc Ti₂AlN(0001) on I4/mmm NbGa₃(001)", "family": "joints between two conductors", "design": {"substrate": "NbGa3", "film": "Ti2AlN", "fit": 1}, "method": "One abrupt interface between two stoichiometric slabs in vacuum, at 0 K, with the film strained to the substrate. Indices are on the axes of each space group's standard setting. Each crystal was relaxed beforehand in r²SCAN+rVV10 in VASP. The learned potential PET-MAD ranked its faces and endings, and with D3 chose the arrangement, and but for magnetic metals and some other magnets set the film's thinning and inner displacements and each slab's far face, which DFT holds as they are. r²SCAN+rVV10 in our DFT code (PAW, 480 eV, dipole correction) relaxed up to 6 Å on each side of the interface, and the same atoms of each slab alone, for up to three pairs of endings. The values are those of the pair with the highest work of separation less the cost of its two cuts, which is the potential's less what the bare slabs gain in DFT.", "check_against_measurements": {"summary": "The works were compared with published values for 30 pairs. The 6 pairs of solid elements, whose values rest on estimated surface energies, were 0.27 J/m² off (root mean square), but the 24 of a metal on a carbide, nitride or boride, mostly measured as liquid drops and then raised by 28% (the median by which the solid metals' calculated surface energies exceed their liquids' measured surface tensions), were 1.3 J/m² too high on average, and their differences hardly beat predicting none (1.15 against 1.26 J/m²). The work functions of 41 faces, nearly all of elements, were 0.31 eV off, and 0.11 eV too low on average. Works between other compounds, and the distance, are unchecked. About a fifth of the library was added after this comparison: most of its magnets, ordered alloys and semimetals, every crystal of over 24 atoms, and those with Pr, Nd or a noble gas.", "properties": {"work of separation": {"bar": "missed, with an error in a change of 1.18 J/m², against a bar of 0.45 and 1.44 for predicting no change", "least_change_taken_as_resolved": "1.45 J/m²"}, "contact potential": {"bar": "missed, with an error in a change of 0.41 eV, against a bar of 0.30 and 0.82 for predicting no change", "least_change_taken_as_resolved": "0.45 eV"}}}, "warnings": ["Nothing tests how far the two crystals would react in time, or whether this interface could be grown. Other faces, endings or oxygen contents can give very different values."], "substrate": {"formula": "NbGa3", "space_group": "I4/mmm", "lattice_lengths_A": [3.779, 3.779, 8.69], "face": "(001)", "cells_in_the_ending": 1, "outer_planes_before_relaxing": "Ga₂, NbGa at 2.2 Å", "on_the_relaxed_bare_face": "each element's outermost atom lies at a depth of 0.0 Å for Ga and 2.3 Å for Nb", "bare_work_function_eV": 4.69}, "film": {"formula": "Ti2AlN", "space_group": "P6_3/mmc", "lattice_lengths_A": [2.975, 2.975, 13.605], "face": "(0001)", "cells_in_the_ending": 1, "outer_planes_before_relaxing": "Ti, N at 1.2 Å, Ti at 2.3 Å", "on_the_relaxed_bare_face": "each element's outermost atom lies at a depth of 0.0 Å for Ti, 1.1 Å for N and 4.5 Å for Al", "note": "The lattice lengths are the unstrained crystal's, and the bare levels the strained film's.", "bare_work_function_eV": 4.91}, "fit": "9 cells of Ti₂AlN(0001) on 5 of NbGa₃(001), with [1-100] along [110], in 71.4 Å² and 132 atoms; the film is strained by +3.7% and −0.2% in the plane and −0.8% along its normal", "values": {"work_of_separation_J_per_m2": 4.62, "shortest_distance_across_A": 2.63, "contact_potential_eV": 0.22}, "standard_errors": {}, "definitions": {"work_of_separation_J_per_m2": "The energy to part the interface into two relaxed slabs, with the film still strained.", "shortest_distance_across_A": "The shortest distance between an atom of the substrate and one of the film.", "contact_potential_eV": "The film's work function less the substrate's, on the bare faces that join."}, "search": ["the learned potential PET-MAD, with D3's dispersion, relaxed 32 placings of 4 pairs of endings, and has a work of separation of 5.00 J/m² for this one", "NbGa₃ ends, before relaxing and in one cell of its face, in Ga₂, NbGa at 2.2 Å", "Ti₂AlN ends, before relaxing and in one cell of its face, in Ti, N at 1.2 Å, Ti at 2.3 Å"], "other_endings": ["in the same DFT with NbGa₃ ending in NbGa, Ga₂ at 2.2 Å, which ranks 0.21 J/m² behind: contact potential +0.47 eV and work of separation 4.41 J/m², with a bare work function of 4.44 eV for NbGa₃ and Ti–Ga nearest across (its joined cell's furthest atom, of Ga, moved 0.39 Å)"], "bonding": "shortest distance across 2.63 Å (Ti–Ga, the film's atom first); contacts within 1.17 times their covalent radii and 0.7 Å of both atoms' shortest: Ti–Ga 40.6 per nm² at 2.63–3.29 Å", "structure": {"cell_A": [[3.779, 3.779, 0.0], [-11.337, 7.558, 0.0], [0.0, 0.0, 38.4]], "symbols": "Nb Ga Ga Ga Nb Ga Ga Ga Nb Ga Ga Ga Nb Ga Ga Ga Nb Ga Ga Ga Nb Ga Ga Ga Nb Ga Ga Ga Nb Ga Ga Ga Nb Ga Ga Ga Nb Ga Ga Ga Nb Ga Ga Ga Nb Ga Ga Ga Nb Ga Ga Ga Nb Ga Ga Ga Nb Ga Ga Ga Al Ti N Ti Al Ti N Ti Al Ti N Ti Al Ti N Ti Al Ti N Ti Al Ti N Ti Al Ti N Ti Al Ti N Ti Al Ti N Ti Al Ti N Ti Al Ti N Ti Al Ti N Ti Al Ti N Ti Al Ti N Ti Al Ti N Ti Al Ti N Ti Al Ti N Ti Al Ti N Ti", "substrate_atoms": 60, "positions_from_the_learned_potential_A": [[-5.66, 9.45, 7.4], [-7.55, 7.55, 6.93], [-9.44, 7.56, 9.44], [-7.55, 5.67, 9.44], [-7.56, 7.56, 11.69], [-5.66, 9.45, 11.55], [-7.56, 5.67, 13.8], [-9.45, 7.56, 13.81], [-5.65, 9.45, 16.01], [-7.56, 7.57, 15.94], [-9.46, 7.55, 18.14], [-7.51, 5.6, 18.11], [-1.88, 5.67, 7.4], [-3.77, 3.77, 6.93], [-5.66, 3.78, 9.44], [0.0, 5.67, 9.44], [-3.78, 3.78, 11.69], [-1.89, 5.67, 11.55], [0.0, 5.67, 13.8], [-1.89, 7.56, 13.8], [-1.87, 5.64, 15.97], [-3.8, 3.79, 15.96], [-1.88, 7.51, 18.08], [0.01, 5.66, 18.07], [-5.66, 5.67, 7.4], [-3.77, 7.55, 6.93], [-5.66, 7.56, 9.44], [-3.78, 5.67, 9.44], [-3.78, 7.56, 11.69], [-5.66, 5.67, 11.55], [-3.78, 5.67, 13.8], [-5.67, 7.56, 13.8], [-5.69, 5.68, 15.96], [-3.77, 7.54, 15.96], [-5.66, 7.56, 18.08], [-3.82, 5.69, 18.08], [-9.44, 9.45, 7.4], [-7.55, 11.33, 6.93], [1.89, 3.78, 9.44], [-7.55, 9.45, 9.44], [-11.33, 7.56, 11.69], [-9.44, 9.45, 11.55], [-7.56, 9.45, 13.81], [1.9, 3.78, 13.81], [-9.45, 9.44, 15.99], [3.78, 3.78, 16.02], [1.92, 3.77, 18.11], [-7.56, 9.48, 18.11], [-1.88, 1.89, 7.4], [0.01, 3.77, 6.93], [-1.88, 3.78, 9.44], [0.0, 1.89, 9.44], [0.0, 3.78, 11.69], [-1.89, 1.89, 11.55], [0.0, 1.88, 13.81], [-1.89, 3.78, 13.8], [-1.9, 1.91, 16.0], [0.02, 3.77, 15.93], [-1.96, 3.82, 18.1], [-0.02, 1.88, 18.13], [-7.53, 5.14, 31.47], [-5.46, 9.31, 29.26], [-5.04, 7.63, 28.1], [-7.56, 5.11, 26.97], [-5.47, 9.3, 24.78], [-7.57, 5.11, 22.57], [-5.06, 7.65, 21.46], [-5.5, 9.33, 20.22], [-9.63, 7.24, 31.47], [-0.0, 0.08, 29.26], [-7.14, 9.73, 28.1], [-9.66, 7.21, 26.97], [-0.01, 0.06, 24.78], [-9.67, 7.2, 22.58], [-7.14, 9.74, 21.48], [-0.01, 0.06, 20.26], [-6.69, 8.08, 31.47], [-8.4, 8.47, 29.26], [-7.98, 6.79, 28.1], [-6.72, 8.05, 26.97], [-8.41, 8.46, 24.78], [-6.71, 8.06, 22.58], [-7.98, 6.78, 21.44], [-8.4, 8.46, 20.39], [-0.39, 1.78, 31.47], [-2.1, 2.18, 29.26], [2.1, 4.27, 28.1], [-0.43, 1.75, 26.97], [-2.11, 2.16, 24.78], [-0.43, 1.75, 22.58], [2.1, 4.27, 21.47], [-2.07, 2.13, 20.23], [2.55, 2.62, 31.47], [0.84, 3.02, 29.26], [1.26, 1.34, 28.1], [2.51, 2.59, 26.97], [0.83, 3.0, 24.78], [2.52, 2.6, 22.59], [1.25, 1.33, 21.46], [0.82, 3.02, 20.38], [-2.49, 3.88, 31.47], [-4.2, 4.28, 29.26], [-3.78, 2.6, 28.1], [-2.53, 3.85, 26.97], [-4.21, 4.26, 24.78], [-2.53, 3.84, 22.57], [-3.76, 2.58, 21.45], [-4.17, 4.22, 20.29], [0.45, 4.72, 31.47], [-1.26, 5.12, 29.26], [-0.84, 3.44, 28.1], [0.41, 4.69, 26.97], [-1.27, 5.1, 24.78], [0.42, 4.7, 22.58], [-0.86, 3.44, 21.44], [-1.29, 5.13, 20.33], [-4.59, 5.98, 31.47], [-6.3, 6.38, 29.26], [-5.88, 4.69, 28.1], [-4.62, 5.95, 26.97], [-6.31, 6.36, 24.78], [-4.62, 5.94, 22.57], [-5.87, 4.68, 21.44], [-6.3, 6.35, 20.35], [-1.65, 6.82, 31.47], [-3.36, 7.21, 29.26], [-2.94, 5.53, 28.1], [-1.69, 6.79, 26.97], [-3.37, 7.2, 24.78], [-1.69, 6.79, 22.57], [-2.96, 5.54, 21.44], [-3.41, 7.25, 20.27]], "relaxed_positions_A": [[-5.66, 9.45, 7.4], [-7.55, 7.55, 6.93], [-9.44, 7.56, 9.44], [-7.55, 5.67, 9.44], [-7.56, 7.56, 11.69], [-5.66, 9.45, 11.55], [-7.56, 5.66, 13.81], [-9.45, 7.56, 13.81], [-5.65, 9.44, 16.05], [-7.56, 7.57, 16.02], [-9.47, 7.57, 18.21], [-7.52, 5.6, 18.19], [-1.88, 5.67, 7.4], [-3.77, 3.77, 6.93], [-5.66, 3.78, 9.44], [0.0, 5.67, 9.44], [-3.78, 3.78, 11.69], [-1.89, 5.67, 11.55], [0.0, 5.66, 13.81], [-1.89, 7.55, 13.81], [-1.87, 5.64, 16.01], [-3.8, 3.79, 16.03], [-1.87, 7.48, 18.19], [0.02, 5.63, 18.15], [-5.66, 5.67, 7.4], [-3.77, 7.55, 6.93], [-5.66, 7.56, 9.44], [-3.78, 5.67, 9.44], [-3.78, 7.56, 11.69], [-5.66, 5.67, 11.55], [-3.78, 5.67, 13.81], [-5.67, 7.56, 13.81], [-5.69, 5.68, 16.01], [-3.76, 7.53, 16.04], [-5.69, 7.57, 18.15], [-3.86, 5.69, 18.18], [-9.44, 9.45, 7.4], [-7.55, 11.33, 6.93], [1.89, 3.78, 9.44], [-7.55, 9.45, 9.44], [-11.33, 7.56, 11.69], [-9.44, 9.45, 11.55], [-7.56, 9.45, 13.81], [1.89, 3.78, 13.81], [-9.45, 9.44, 16.0], [3.78, 3.78, 16.06], [1.94, 3.76, 18.17], [-7.57, 9.49, 18.17], [-1.88, 1.89, 7.4], [0.01, 3.77, 6.93], [-1.88, 3.78, 9.44], [0.0, 1.89, 9.44], [0.0, 3.78, 11.69], [-1.89, 1.89, 11.55], [0.0, 1.89, 13.81], [-1.89, 3.77, 13.81], [-1.9, 1.91, 16.04], [0.02, 3.77, 16.01], [-1.96, 3.82, 18.18], [-0.01, 1.88, 18.2], [-7.53, 5.14, 31.58], [-5.46, 9.31, 29.37], [-5.05, 7.63, 28.21], [-7.57, 5.11, 27.08], [-5.48, 9.3, 24.89], [-7.56, 5.12, 22.66], [-5.05, 7.65, 21.53], [-5.5, 9.32, 20.28], [-9.63, 7.24, 31.58], [-0.0, 0.07, 29.37], [-7.14, 9.73, 28.21], [-9.67, 7.21, 27.08], [-0.02, 0.06, 24.89], [-9.66, 7.21, 22.66], [-7.13, 9.74, 21.54], [-0.01, 0.06, 20.33], [-6.69, 8.07, 31.58], [-8.4, 8.47, 29.37], [-7.98, 6.79, 28.21], [-6.73, 8.05, 27.08], [-8.42, 8.46, 24.89], [-6.7, 8.06, 22.68], [-7.98, 6.78, 21.51], [-8.38, 8.46, 20.45], [-0.4, 1.78, 31.58], [-2.1, 2.17, 29.37], [2.09, 4.27, 28.21], [-0.43, 1.75, 27.08], [-2.12, 2.16, 24.89], [-0.43, 1.76, 22.66], [2.11, 4.28, 21.54], [-2.09, 2.14, 20.3], [2.54, 2.62, 31.58], [0.83, 3.01, 29.37], [1.25, 1.33, 28.21], [2.51, 2.59, 27.08], [0.82, 3.0, 24.89], [2.53, 2.61, 22.68], [1.25, 1.34, 21.51], [0.82, 3.04, 20.44], [-2.5, 3.88, 31.58], [-4.2, 4.27, 29.37], [-3.79, 2.59, 28.21], [-2.53, 3.85, 27.08], [-4.22, 4.26, 24.89], [-2.52, 3.85, 22.67], [-3.76, 2.58, 21.53], [-4.16, 4.23, 20.38], [0.44, 4.72, 31.58], [-1.26, 5.11, 29.37], [-0.85, 3.43, 28.21], [0.41, 4.69, 27.08], [-1.28, 5.1, 24.89], [0.43, 4.71, 22.68], [-0.86, 3.44, 21.51], [-1.28, 5.14, 20.4], [-4.59, 5.98, 31.58], [-6.3, 6.37, 29.37], [-5.89, 4.69, 28.21], [-4.63, 5.95, 27.08], [-6.32, 6.36, 24.89], [-4.62, 5.95, 22.67], [-5.87, 4.68, 21.51], [-6.28, 6.36, 20.42], [-1.66, 6.82, 31.58], [-3.36, 7.21, 29.37], [-2.95, 5.53, 28.21], [-1.69, 6.79, 27.08], [-3.38, 7.2, 24.89], [-1.68, 6.79, 22.67], [-2.95, 5.55, 21.52], [-3.41, 7.25, 20.36]], "largest_force_eV_per_A": 0.06}, "run_times": ["structure search with the learned potential PET-MAD and D3 (132 atoms): 175 s on 16 vCPUs (AMD EPYC).", "r²SCAN+rVV10 relaxation of a slab in our DFT code, 5 runs (60 to 132 atoms): 81 to 366 s each on 16 vCPUs (AMD EPYC).", "r²SCAN+rVV10 single point of a slab in our DFT code, 2 runs (132 atoms): 125 to 147 s each on 60 vCPUs (Intel Xeon).", "r²SCAN+rVV10 single point of a slab in our DFT code, 3 runs (60 to 72 atoms): 85 to 98 s each on 16 vCPUs (AMD EPYC)."]}